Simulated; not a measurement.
{"material": "R-3c Ti₂O₃(01-12) on Pm-3m CoAl(110)", "family": "joints between two conductors", "design": {"substrate": "CoAl", "film": "Ti2O3", "fit": 1}, "method": "One abrupt interface between two stoichiometric slabs in vacuum, at 0 K, with the film strained to the substrate. Indices are on the axes of each space group's standard setting. Each crystal was relaxed beforehand in r²SCAN+rVV10 in VASP. The learned potential PET-MAD ranked its faces and endings, and with D3 chose the arrangement, and but for magnetic metals and some other magnets set the film's thinning and inner displacements and each slab's far face, which DFT holds as they are. r²SCAN+rVV10 in our DFT code (PAW, 480 eV, dipole correction) relaxed up to 6 Å on each side of the interface, and the same atoms of each slab alone, for up to three pairs of endings. The values are those of the pair with the highest work of separation less the cost of its two cuts, which is the potential's less what the bare slabs gain in DFT.", "check_against_measurements": {"summary": "The works were compared with published values for 30 pairs. The 6 pairs of solid elements, whose values rest on estimated surface energies, were 0.27 J/m² off (root mean square), but the 24 of a metal on a carbide, nitride or boride, mostly measured as liquid drops and then raised by 28% (the median by which the solid metals' calculated surface energies exceed their liquids' measured surface tensions), were 1.3 J/m² too high on average, and their differences hardly beat predicting none (1.15 against 1.26 J/m²). The work functions of 41 faces, nearly all of elements, were 0.31 eV off, and 0.11 eV too low on average. Works between other compounds, and the distance, are unchecked. About a fifth of the library was added after this comparison: most of its magnets, ordered alloys and semimetals, every crystal of over 24 atoms, and those with Pr, Nd or a noble gas.", "properties": {"work of separation": {"bar": "missed, with an error in a change of 1.18 J/m², against a bar of 0.45 and 1.44 for predicting no change", "least_change_taken_as_resolved": "1.45 J/m²"}, "contact potential": {"bar": "missed, with an error in a change of 0.41 eV, against a bar of 0.30 and 0.82 for predicting no change", "least_change_taken_as_resolved": "0.45 eV"}}}, "warnings": ["Nothing tests how far the two crystals would react in time, or whether this interface could be grown. Other faces, endings or oxygen contents can give very different values."], "substrate": {"formula": "CoAl", "space_group": "Pm-3m", "lattice_lengths_A": [2.817, 2.817, 2.817], "face": "(110)", "cells_in_the_ending": 1, "outer_planes_before_relaxing": "CoAl, CoAl at 2.0 Å", "on_the_relaxed_bare_face": "each element's outermost atom lies at a depth of 0.0 Å for Al and 0.2 Å for Co", "bare_work_function_eV": 5.0}, "film": {"formula": "Ti2O3", "space_group": "R-3c", "lattice_lengths_A": [5.09, 5.09, 13.769], "face": "(01-12)", "cells_in_the_ending": 1, "outer_planes_before_relaxing": "O₂, Ti₂ at 0.5 Å, O₂ at 1.2 Å, Ti₂ at 1.9 Å", "on_the_relaxed_bare_face": "each element's outermost atom lies at a depth of 0.0 Å for O and 0.5 Å for Ti", "note": "The lattice lengths are the unstrained crystal's, and the bare levels the strained film's.", "bare_work_function_eV": 3.03}, "fit": "3 cells of Ti₂O₃(01-12) on 8 of CoAl(110), with [01-1-1] along [001], in 89.7 Å² and 216 atoms; the film is strained by +4.3% and +3.4% in the plane and −3.1% along its normal", "values": {"work_of_separation_J_per_m2": 1.9, "shortest_distance_across_A": 1.94, "contact_potential_eV": -1.97}, "standard_errors": {}, "definitions": {"work_of_separation_J_per_m2": "The energy to part the interface into two relaxed slabs, with the film still strained.", "shortest_distance_across_A": "The shortest distance between an atom of the substrate and one of the film.", "contact_potential_eV": "The film's work function less the substrate's, on the bare faces that join."}, "search": ["the learned potential PET-MAD, with D3's dispersion, relaxed 32 placings, and has a work of separation of 2.23 J/m² for this one", "CoAl ends, before relaxing and in one cell of its face, in CoAl, CoAl at 2.0 Å", "Ti₂O₃ ends, before relaxing and in one cell of its face, in O₂, Ti₂ at 0.5 Å, O₂ at 1.2 Å, Ti₂ at 1.9 Å"], "other_endings": [], "bonding": "shortest distance across 1.94 Å (O–Al, the film's atom first); contacts within 1.17 times their covalent radii and 0.7 Å of both atoms' shortest: O–Al 4.5 per nm² at 1.94–2.06 Å, O–Co 2.2 per nm² at 1.96 Å, Ti–Co 6.7 per nm² at 2.22–2.64 Å, Ti–Al 4.5 per nm² at 2.78–2.97 Å", "structure": {"cell_A": [[5.633, 0.0, 0.0], [0.0, 15.933, 0.0], [0.0, 0.0, 38.4]], "symbols": "Co Al Co Al Co Al Co Al Co Al Co Al Co Al Co Al Co Al Co Al Co Al Co Al Co Al Co Al Co Al Co Al Co Al Co Al Co Al Co Al Co Al Co Al Co Al Co Al Co Al Co Al Co Al Co Al Co Al Co Al Co Al Co Al Co Al Co Al Co Al Co Al Co Al Co Al Co Al Co Al Co Al Co Al Co Al Co Al Co Al Co Al Co Al Co Al O O Ti Ti O O Ti Ti O O O O Ti Ti O O Ti Ti O O O O Ti Ti O O Ti Ti O O O O Ti Ti O O Ti Ti O O O O Ti Ti O O Ti Ti O O O O Ti Ti O O Ti Ti O O O O Ti Ti O O Ti Ti O O O O Ti Ti O O Ti Ti O O O O Ti Ti O O Ti Ti O O O O Ti Ti O O Ti Ti O O O O Ti Ti O O Ti Ti O O O O Ti Ti O O Ti Ti O O", "substrate_atoms": 96, "positions_from_the_learned_potential_A": [[0.0, 1.99, 6.98], [1.41, 0.0, 6.82], [0.0, 15.93, 8.92], [1.41, 1.99, 8.87], [0.0, 1.99, 10.88], [1.41, 15.93, 10.87], [5.62, 15.93, 12.85], [1.4, 1.99, 12.83], [5.61, 1.98, 14.78], [1.37, 0.0, 14.86], [5.52, 15.87, 16.89], [1.35, 1.99, 16.77], [0.0, 5.98, 6.98], [1.41, 3.99, 6.82], [0.0, 3.98, 8.92], [1.41, 5.97, 8.87], [0.0, 5.97, 10.88], [1.41, 3.98, 10.87], [5.63, 3.98, 12.85], [1.42, 5.98, 12.87], [0.02, 5.97, 14.85], [1.43, 3.98, 14.82], [5.63, 3.9, 16.72], [1.44, 5.93, 16.88], [0.0, 9.96, 6.98], [1.41, 7.97, 6.82], [0.0, 7.97, 8.92], [1.41, 9.96, 8.87], [0.0, 9.96, 10.88], [1.41, 7.97, 10.87], [0.02, 7.96, 12.87], [1.42, 9.95, 12.87], [0.03, 9.96, 14.87], [1.45, 7.97, 14.88], [0.09, 8.08, 16.88], [1.57, 9.98, 16.94], [0.0, 13.94, 6.98], [1.41, 11.95, 6.82], [0.0, 11.95, 8.92], [1.41, 13.94, 8.87], [0.0, 13.94, 10.88], [1.41, 11.95, 10.87], [0.0, 11.95, 12.85], [1.4, 13.95, 12.83], [5.61, 13.95, 14.8], [1.38, 11.95, 14.83], [5.59, 12.03, 16.84], [1.38, 13.93, 16.74], [2.82, 1.99, 6.98], [4.23, 0.0, 6.82], [2.82, 15.93, 8.92], [4.22, 1.99, 8.87], [2.82, 1.99, 10.88], [4.22, 15.93, 10.87], [2.8, 0.0, 12.85], [4.22, 1.99, 12.83], [2.79, 1.98, 14.8], [4.18, 15.93, 14.86], [2.7, 0.06, 16.89], [4.2, 2.0, 16.74], [2.82, 5.98, 6.98], [4.23, 3.99, 6.82], [2.82, 3.98, 8.92], [4.22, 5.97, 8.87], [2.82, 5.97, 10.88], [4.22, 3.98, 10.87], [2.82, 3.98, 12.85], [4.23, 5.98, 12.87], [2.85, 5.97, 14.87], [4.2, 3.99, 14.83], [2.78, 3.9, 16.85], [4.39, 5.95, 16.95], [2.82, 9.96, 6.98], [4.23, 7.97, 6.82], [2.82, 7.97, 8.92], [4.22, 9.96, 8.87], [2.82, 9.96, 10.88], [4.22, 7.97, 10.87], [2.83, 7.97, 12.87], [4.24, 9.95, 12.87], [2.84, 9.97, 14.85], [4.26, 7.96, 14.88], [2.9, 7.85, 16.88], [4.25, 10.0, 16.88], [2.82, 13.94, 6.98], [4.23, 11.95, 6.82], [2.82, 11.95, 8.92], [4.22, 13.94, 8.87], [2.82, 13.94, 10.88], [4.22, 11.95, 10.87], [2.82, 11.95, 12.85], [4.21, 13.95, 12.83], [2.79, 13.95, 14.78], [4.24, 11.95, 14.82], [2.81, 12.03, 16.73], [4.17, 13.94, 16.77], [4.69, 2.26, 31.57], [1.87, 3.02, 31.58], [3.62, 14.45, 31.08], [0.8, 1.46, 31.07], [2.46, 0.28, 30.7], [5.28, 15.63, 30.71], [4.12, 1.26, 29.97], [1.3, 4.03, 29.97], [3.22, 3.1, 29.36], [0.4, 2.18, 29.36], [1.37, 15.45, 28.1], [4.18, 0.47, 28.1], [0.43, 1.35, 27.55], [3.25, 3.95, 27.56], [4.9, 2.97, 26.95], [2.1, 2.32, 26.96], [0.94, 14.54, 26.32], [3.76, 1.34, 26.3], [0.01, 0.46, 25.83], [2.83, 15.44, 25.82], [3.8, 2.17, 24.48], [0.99, 3.12, 24.49], [2.88, 4.03, 23.99], [0.06, 1.29, 24.0], [1.73, 0.32, 23.36], [4.55, 15.61, 23.36], [3.39, 1.29, 22.72], [0.57, 4.02, 22.7], [2.47, 3.18, 22.19], [5.3, 2.18, 22.25], [0.67, 15.44, 20.92], [3.48, 0.49, 20.92], [5.39, 1.37, 20.4], [2.57, 14.55, 20.4], [4.18, 2.96, 19.85], [1.34, 2.45, 19.74], [0.17, 14.55, 19.13], [2.99, 1.37, 19.13], [5.1, 0.47, 18.75], [2.29, 15.46, 18.74], [4.69, 7.57, 31.57], [1.87, 8.33, 31.58], [3.62, 3.83, 31.08], [0.8, 6.77, 31.07], [2.46, 5.59, 30.7], [5.28, 5.01, 30.71], [4.12, 6.57, 29.97], [1.3, 9.34, 29.97], [3.22, 8.41, 29.36], [0.4, 7.49, 29.36], [1.37, 4.82, 28.1], [4.18, 5.78, 28.1], [0.43, 6.66, 27.55], [3.25, 9.26, 27.56], [4.9, 8.28, 26.95], [2.1, 7.63, 26.96], [0.94, 3.92, 26.32], [3.76, 6.65, 26.3], [0.01, 5.78, 25.83], [2.83, 4.82, 25.82], [3.8, 7.48, 24.48], [0.99, 8.44, 24.49], [2.88, 9.34, 23.99], [0.06, 6.6, 24.0], [1.69, 5.62, 23.39], [4.54, 4.99, 23.39], [3.33, 6.56, 22.76], [0.51, 9.36, 22.76], [2.41, 8.44, 22.29], [5.23, 7.49, 22.29], [0.62, 4.83, 20.89], [3.37, 5.8, 21.0], [5.33, 6.6, 20.54], [2.53, 4.03, 20.36], [4.11, 8.25, 19.98], [1.29, 7.67, 19.98], [0.06, 4.01, 18.91], [2.89, 6.9, 19.05], [4.66, 5.78, 18.88], [1.99, 5.04, 18.67], [4.69, 12.88, 31.57], [1.87, 13.65, 31.58], [3.62, 9.14, 31.08], [0.8, 12.08, 31.07], [2.46, 10.9, 30.7], [5.28, 10.32, 30.71], [4.12, 11.88, 29.97], [1.3, 14.65, 29.97], [3.22, 13.72, 29.36], [0.4, 12.8, 29.36], [1.37, 10.13, 28.1], [4.18, 11.09, 28.1], [0.43, 11.97, 27.55], [3.25, 14.57, 27.56], [4.9, 13.59, 26.95], [2.1, 12.94, 26.96], [0.94, 9.23, 26.32], [3.76, 11.96, 26.3], [0.01, 11.09, 25.83], [2.83, 10.13, 25.82], [3.8, 12.79, 24.48], [0.99, 13.75, 24.49], [2.88, 14.65, 23.99], [0.06, 11.91, 24.0], [1.73, 10.94, 23.38], [4.51, 10.32, 23.4], [3.38, 11.91, 22.7], [0.57, 14.63, 22.72], [2.49, 13.75, 22.25], [5.29, 12.76, 22.2], [0.55, 10.12, 21.0], [3.43, 11.09, 20.89], [5.34, 11.88, 20.38], [2.5, 9.31, 20.53], [4.15, 13.47, 19.74], [1.35, 12.96, 19.85], [0.07, 9.02, 19.05], [2.87, 11.92, 18.91], [4.8, 10.89, 18.67], [1.84, 10.15, 18.88]], "relaxed_positions_A": [[0.0, 1.99, 6.98], [1.41, 0.0, 6.82], [0.0, 15.93, 8.92], [1.41, 1.99, 8.87], [0.0, 1.99, 10.88], [1.41, 15.93, 10.87], [5.62, 15.92, 12.86], [1.39, 1.99, 12.84], [5.6, 1.98, 14.79], [1.36, -0.0, 14.87], [5.5, 15.87, 16.9], [1.34, 1.99, 16.79], [0.0, 5.98, 6.98], [1.41, 3.99, 6.82], [0.0, 3.98, 8.92], [1.41, 5.97, 8.87], [0.0, 5.97, 10.88], [1.41, 3.98, 10.87], [5.63, 3.98, 12.86], [1.42, 5.98, 12.88], [0.02, 5.97, 14.86], [1.43, 3.99, 14.84], [5.64, 3.89, 16.74], [1.43, 5.93, 16.91], [0.0, 9.96, 6.98], [1.41, 7.97, 6.82], [0.0, 7.97, 8.92], [1.41, 9.96, 8.87], [0.0, 9.96, 10.88], [1.41, 7.97, 10.87], [0.01, 7.97, 12.88], [1.42, 9.95, 12.88], [0.03, 9.96, 14.89], [1.45, 7.97, 14.9], [0.08, 8.09, 16.91], [1.58, 9.99, 16.97], [0.0, 13.94, 6.98], [1.41, 11.95, 6.82], [0.0, 11.95, 8.92], [1.41, 13.94, 8.87], [0.0, 13.94, 10.88], [1.41, 11.95, 10.87], [-0.0, 11.95, 12.86], [1.4, 13.94, 12.84], [5.6, 13.95, 14.82], [1.38, 11.94, 14.85], [5.59, 12.02, 16.88], [1.38, 13.92, 16.76], [2.82, 1.99, 6.98], [4.23, 0.0, 6.82], [2.82, 15.93, 8.92], [4.22, 1.99, 8.87], [2.82, 1.99, 10.88], [4.22, 15.93, 10.87], [2.8, 0.01, 12.86], [4.21, 1.99, 12.84], [2.79, 1.98, 14.82], [4.18, 15.93, 14.87], [2.69, 0.06, 16.9], [4.2, 2.02, 16.76], [2.82, 5.98, 6.98], [4.23, 3.99, 6.82], [2.82, 3.98, 8.92], [4.22, 5.97, 8.87], [2.82, 5.97, 10.88], [4.22, 3.98, 10.87], [2.82, 3.98, 12.86], [4.23, 5.98, 12.88], [2.85, 5.97, 14.89], [4.2, 3.99, 14.85], [2.77, 3.91, 16.88], [4.4, 5.94, 16.97], [2.82, 9.96, 6.98], [4.23, 7.97, 6.82], [2.82, 7.97, 8.92], [4.22, 9.96, 8.87], [2.82, 9.96, 10.88], [4.22, 7.97, 10.87], [2.83, 7.97, 12.88], [4.24, 9.95, 12.88], [2.84, 9.96, 14.86], [4.26, 7.96, 14.9], [2.9, 7.84, 16.91], [4.24, 10.0, 16.91], [2.82, 13.94, 6.98], [4.23, 11.95, 6.82], [2.82, 11.95, 8.92], [4.22, 13.94, 8.87], [2.82, 13.94, 10.88], [4.22, 11.95, 10.87], [2.81, 11.95, 12.86], [4.21, 13.94, 12.84], [2.79, 13.96, 14.79], [4.24, 11.94, 14.84], [2.82, 12.04, 16.74], [4.16, 13.94, 16.79], [4.7, 2.26, 31.62], [1.88, 3.02, 31.63], [3.63, 14.45, 31.13], [0.81, 1.46, 31.12], [2.47, 0.28, 30.75], [5.29, 15.63, 30.76], [4.13, 1.26, 30.02], [1.32, 4.03, 30.02], [3.23, 3.1, 29.41], [0.41, 2.18, 29.41], [1.38, 15.44, 28.15], [4.19, 0.46, 28.15], [0.44, 1.35, 27.6], [3.26, 3.95, 27.61], [4.91, 2.97, 27.0], [2.11, 2.32, 27.0], [0.95, 14.54, 26.37], [3.77, 1.34, 26.35], [0.03, 0.46, 25.88], [2.84, 15.44, 25.87], [3.82, 2.17, 24.53], [1.0, 3.12, 24.54], [2.89, 4.03, 24.04], [0.08, 1.29, 24.05], [1.75, 0.3, 23.4], [4.56, 15.63, 23.4], [3.42, 1.32, 22.74], [0.59, 4.0, 22.73], [2.5, 3.16, 22.23], [5.33, 2.18, 22.27], [0.67, 15.44, 20.95], [3.48, 0.49, 20.95], [5.39, 1.37, 20.43], [2.57, 14.56, 20.43], [4.19, 2.96, 19.85], [1.38, 2.46, 19.74], [0.17, 14.57, 19.18], [2.99, 1.36, 19.18], [5.12, 0.49, 18.75], [2.3, 15.43, 18.75], [4.7, 7.57, 31.62], [1.88, 8.33, 31.63], [3.63, 3.83, 31.13], [0.81, 6.77, 31.12], [2.47, 5.59, 30.75], [5.29, 5.01, 30.76], [4.13, 6.57, 30.02], [1.32, 9.34, 30.02], [3.23, 8.41, 29.41], [0.41, 7.49, 29.41], [1.38, 4.82, 28.15], [4.19, 5.78, 28.15], [0.44, 6.66, 27.6], [3.26, 9.26, 27.61], [4.91, 8.28, 27.0], [2.11, 7.63, 27.0], [0.95, 3.92, 26.37], [3.77, 6.65, 26.35], [0.03, 5.77, 25.88], [2.84, 4.82, 25.87], [3.82, 7.48, 24.53], [1.0, 8.43, 24.54], [2.89, 9.34, 24.04], [0.08, 6.6, 24.05], [1.72, 5.6, 23.43], [4.56, 5.01, 23.43], [3.35, 6.6, 22.79], [0.53, 9.33, 22.79], [2.43, 8.44, 22.3], [5.25, 7.49, 22.3], [0.64, 4.84, 20.92], [3.39, 5.8, 21.05], [5.35, 6.57, 20.56], [2.55, 4.05, 20.4], [4.11, 8.24, 19.98], [1.29, 7.69, 19.98], [0.06, 4.0, 18.95], [2.89, 6.93, 19.05], [4.66, 5.79, 18.89], [2.02, 5.06, 18.68], [4.7, 12.88, 31.62], [1.88, 13.64, 31.63], [3.63, 9.14, 31.13], [0.81, 12.08, 31.12], [2.47, 10.9, 30.75], [5.29, 10.32, 30.76], [4.13, 11.88, 30.02], [1.32, 14.65, 30.02], [3.23, 13.72, 29.41], [0.41, 12.8, 29.41], [1.38, 10.13, 28.15], [4.19, 11.09, 28.15], [0.44, 11.97, 27.6], [3.26, 14.57, 27.61], [4.91, 13.59, 27.0], [2.11, 12.94, 27.0], [0.95, 9.23, 26.37], [3.77, 11.96, 26.35], [0.03, 11.09, 25.88], [2.84, 10.13, 25.87], [3.82, 12.79, 24.53], [1.0, 13.75, 24.54], [2.89, 14.65, 24.04], [0.08, 11.91, 24.05], [1.74, 10.92, 23.44], [4.54, 10.33, 23.43], [3.41, 11.93, 22.73], [0.6, 14.6, 22.74], [2.51, 13.74, 22.27], [5.32, 12.77, 22.23], [0.58, 10.13, 21.05], [3.46, 11.09, 20.92], [5.36, 11.88, 20.41], [2.53, 9.36, 20.56], [4.19, 13.47, 19.74], [1.37, 12.97, 19.85], [0.07, 9.0, 19.05], [2.88, 11.93, 18.95], [4.84, 10.87, 18.68], [1.84, 10.15, 18.89]], "largest_force_eV_per_A": 0.042}, "run_times": ["structure search with the learned potential PET-MAD and D3 (216 atoms): 376 s on 16 vCPUs (AMD EPYC).", "r²SCAN+rVV10 relaxation of a slab in our DFT code, 3 runs (96 to 216 atoms): 103 to 1,625 s each on 16 vCPUs (Intel Xeon).", "r²SCAN+rVV10 single point of a slab in our DFT code, 3 runs (96 to 216 atoms): 79 to 495 s each on 16 vCPUs (Intel Xeon)."]}